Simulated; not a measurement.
{"formula": "SrFeIrO6", "space_group": "P312", "property": "band gap", "method": {"name": "HSE06, without phonons or spin–orbit coupling", "program": "dft", "known_error": "In our tests on 44 magnetic insulators of 3d metals, HSE06 missed the measured gap, mostly an edge of absorption, by 0.7 eV on average, and was usually too wide."}, "notes": ["Whether the gap is direct is judged in the zone of the magnetic cell, which is twice as large as the crystal's primitive cell and folds its bands.", "Spin–orbit coupling, which is left out, may change this gap.", "An atomic sphere holds only a third to three quarters of a 4d or 5d ion's spin.", "The remaining notes are on the crystal's structure and ground state.", "The magnetic orders were compared without spin–orbit coupling, which is strong on Ir, and can change which is lowest.", "r²SCAN+U can choose the wrong magnetic order, or give one to a crystal that really has none."], "caution": "Some of these results are doubtful; see the notes after them.", "structure": {"cell": {"a": 5.121, "c": 5.391}, "sites": [["Sr", "1a", 0, 0, 0], ["Fe", "1d", "1/3", "2/3", 0.5], ["Ir", "1f", "2/3", "1/3", 0.5], ["O", "6l", 0.3757, 0.0045, 0.6978]], "relaxed_in": "r²SCAN+U (U = 2.5 eV on Fe)", "starting_structure": "a calculated one from the Alexandria database"}, "values": {"band_gap_eV": 1.78, "gap_type": "indirect", "least_direct_gap_eV": 1.84, "band_gap_with_spin_orbit_eV": null, "sizes_of_the_largest_moments_within_atomic_spheres_μB": {"Fe": 3.36, "Ir": 1.15, "O": 0.37}}, "ground_state": {"method": "r²SCAN+U", "program": "dft", "energy_above_hull_meV_per_atom": 46, "band_gap_eV": 0.63, "band_gap_with_spin_orbit_eV": 0.46, "magnetic_order": "antiferromagnetic", "kind_of_order_is_decided_in_this_method": false}, "notes_on_the_results": {"notes": ["HSE06 can hold up moments and open a false gap in a compound of a 4d or 5d metal that is really a metal, as many ruthenates and molybdates are.", "HSE06 with spin–orbit coupling isn't set up here for magnets. The change that the coupling makes in r²SCAN+U would leave a gap of 1.61 eV, but what it does to this partly filled shell there needn't hold in HSE06.", "The remaining notes are on the crystal's structure and ground state.", "The magnetic order is undecided, since the states that were compared may fill their orbitals differently.", "In its magnetic order, a distortion strains the crystal by up to 2.0% and shifts atoms by up to 0.09 Å, which is averaged out in the structure that is given."]}, "run_times": {"this_property": ["HSE06 single point with band energies (18 atoms, 36 k-points, bands at 7 k-points, spin-polarised): 68 s on 16 vCPUs (AMD EPYC)."]}}